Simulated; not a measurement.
{"formula": "YPd3Al2", "space_group": "P6/mmm", "property": "relaxed structure and formation energy", "method": {"name": "r²SCAN", "program": "dft", "known_error": "On alloys and other crystals with few anions or none in our tests, it missed measured formation enthalpies by 0.05 eV per atom and volumes by 1.5% on average. Its competing phases and elements may have used any of our builds. Put on one zero, their energies agreed within 0.13 meV per atom in nine of ten, but about one magnetic run in fifty ended in another state."}, "notes": ["A learned potential took the relaxation's first steps, and DFT finished it. No distortion of lower symmetry was looked for, except any that an order of spins or orbitals brings, so the crystal may be unstable against one.", "The hull is built from a list of measured and predicted phases of these elements, in the same method. Most of those were relaxed by a learned potential and then loosely by DFT, which in a few left the potential's cell as it was.", "In our tests the cohesive energies of 22 transition metals missed by 0.4 eV per atom on average, and a compound carries its elements' errors in proportion.", "The states at the Fermi level are averaged over about 0.1 eV.", "The formation energy is relative to hcp Y (ferromagnetic in r²SCAN, unlike the real metal; the moments lower that metal by about 40 meV per Y atom), fcc Pd (ferromagnetic in r²SCAN, unlike the real metal; the moments lower that metal by about 10 meV per Pd atom) and fcc Al."], "values": {"formation_energy_eV_per_atom": -0.9, "energy_above_hull_meV_per_atom": 65, "cohesive_energy_eV_per_atom": 4.83, "band_gap_eV": 0.0, "states_at_fermi_level_per_eV_per_atom": 0.47, "unenhanced_sommerfeld_coefficient_mJ_per_K2_per_mol_of_atoms": 1.11, "density_g_per_cm3": 7.35, "volume_Å3_per_atom": 17.41, "magnetic_order": "none", "dimensions_of_bonding": 3, "is_polar": false, "nearest_neighbours_Å": {"Pd–Al": 2.53, "Y–Al": 3.2}, "neighbours": {"Y": "6 Al at 3.20 Å, 12 Pd at 3.40 Å and 2 Y at 3.92 Å", "Pd": "4 Al at 2.53 Å, 4 Pd at 2.77 Å and 4 Y at 3.40 Å [icosahedron]", "Al": "6 Pd at 2.53 Å, 3 Y at 3.20 Å and 3 Al at 3.20 Å"}, "lowest_mixture_of_other_formulas": [{"formula": "YPd2Al", "space_group": "P6_3/mmc", "share_of_atoms": 0.667, "formation_energy_eV_per_atom": -0.962, "structure_is_from": "the Materials Project"}, {"formula": "PdAl", "space_group": "P2_13", "share_of_atoms": 0.333, "formation_energy_eV_per_atom": -0.926, "structure_is_from": "the Materials Project"}], "energy_above_that_mixture_meV_per_atom": 50}, "structure": {"cell": {"a": 5.544, "c": 3.924}, "sites": [["Y", "1a", 0, 0, 0], ["Pd", "3g", 0.5, 0, 0.5], ["Al", "2c", "1/3", "2/3", 0]], "relaxed_in": "r²SCAN", "before_relaxation": {"source": "a calculated one from the Alexandria database", "space_group": "P6/mmm", "cell": {"a": 5.563, "c": 3.983}, "sites": [["Y", "1a", 0, 0, 0], ["Pd", "3g", 0.5, 0, 0.5], ["Al", "2c", "1/3", "2/3", 0]]}}, "notes_on_the_results": {"notes": ["The crystal lies 65 meV per atom above another structure of this formula, one from OQMD in space group P6_3/mmc. That structure has a formation energy of −0.964 eV per atom and 17.1 Å³ per atom, and is listed with 12 atoms in its primitive cell. On its own mesh of k-points, that structure's gap is zero in r²SCAN.", "No lower state came from starting with parallel or opposed spins."]}, "run_times": {"relaxation_and_ground_state": ["The learned potential PET-MAD, first guess at the structure, which DFT may not use (6 atoms): 10 s on 4 vCPUs (Intel Xeon).", "r²SCAN single point, 10 runs: from 4 s (6 atoms, 480 k-points, light settings) to 10 s (12 atoms, 245 k-points, spin-polarised, light settings) on 4 vCPUs (Intel Xeon), summing to 59 s.", "r²SCAN single point, 2 runs (12 atoms, spin-polarised, light settings): 11 s (216 k-points) and 13 s (240 k-points) on 16 vCPUs (Intel Xeon).", "r²SCAN relaxation (6 atoms, 490 k-points, 5 steps): 9 s on 4 vCPUs (Intel Xeon).", "r²SCAN relaxation (6 atoms, 1,053 k-points, 5 steps): 5 s on 16 vCPUs (Intel Xeon).", "r²SCAN single point with band energies (6 atoms, 490 k-points, bands at 185 k-points): 8 s on 4 vCPUs (Intel Xeon).", "Together these used 13 vCPU-minutes."]}}